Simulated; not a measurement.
{"formula": "C11H19ClNNbOSi", "space_group": "P-1", "property": "relaxed structure and formation energy", "method": {"name": "r²SCAN+rVV10", "program": "dft", "known_error": "On molecular and organic crystals with hydrogen in our tests, none with a Hubbard U, it put 14 formation energies 0.1 eV per atom below their measured enthalpies, and made volumes 5% too small, on average. Its competing phases and elements may have used any of our builds. Put on one zero, their energies agreed within 0.13 meV per atom in nine of ten, but about one magnetic run in fifty ended in another state."}, "notes": ["The hull is built from a list of measured and predicted phases of these elements, in the same method. Most of those were relaxed by a learned potential and then loosely by DFT, which in a few left the potential's cell as it was.", "In our tests the cohesive energies of 22 transition metals missed by 0.4 eV per atom on average, and a compound carries its elements' errors in proportion.", "The formation energy leaves out zero-point energy, which matters with so much hydrogen.", "The cohesive energy is relative to free atoms, and not to free molecules.", "An organic compound can lie far above the hull and still keep, since its bonds change only over high barriers.", "The groups are judged by their atoms' distances, and leave out bonds to metals.", "A label such as H1 counts that element's sites, in the structure's order.", "Our list of phases has no other structure of this formula, so none was compared.", "In a crystal of molecules, the gap in r²SCAN+rVV10 was typically 35 to 45% narrower than by G₀W₀ in our tests."], "structure": {"cell": {"a": 7.224, "b": 8.712, "c": 11.519, "alpha": 77.77, "beta": 80.74, "gamma": 82.35}, "sites": [["N", "2i", 0.1602, 0.2509, 0.2121], ["H", "2i", 0.0263, 0.9804, 0.6029], ["H", "2i", 0.06, 0.1349, 0.039], ["H", "2i", 0.0719, -0.0157, 0.168], ["H", "2i", 0.1039, 0.6091, 0.0248], ["H", "2i", 0.189, 0.2741, 0.8326], ["H", "2i", 0.2282, 0.9778, 0.6702], ["H", "2i", 0.2415, 0.9765, 0.0397], ["H", "2i", 0.2508, 0.9834, 0.5147], ["H", "2i", 0.285, 0.5982, 0.3682], ["H", "2i", 0.3133, 0.3401, 0.9878], ["H", "2i", 0.3221, 0.9611, 0.2959], ["H", "2i", 0.3711, 0.4407, 0.546], ["H", "2i", 0.3979, 0.5317, 0.1502], ["H", "2i", 0.4492, 0.2538, 0.6257], ["H", "2i", 0.4681, 0.2874, 0.4675], ["H", "2i", 0.5023, 0.3043, 0.0743], ["H", "2i", 0.4823, 0.174, 0.9798], ["H", "2i", 0.4881, 0.1028, 0.266], ["H", "2i", 0.5069, 0.9597, 0.1744], ["Nb", "2i", 0.0291, 0.4022, 0.2794], ["Si", "2i", 0.1411, 0.2465, 0.5648], ["C", "2i", 0.0076, 0.6866, 0.3036], ["C", "2i", 0.0491, 0.3127, 0.809], ["C", "2i", 0.1042, 0.6243, 0.1156], ["C", "2i", 0.1558, 0.0556, 0.0941], ["C", "2i", 0.1623, 0.0275, 0.5895], ["C", "2i", 0.1996, 0.62, 0.2963], ["C", "2i", 0.2595, 0.5834, 0.1812], ["C", "2i", 0.2815, 0.1489, 0.1427], ["C", "2i", 0.3791, 0.3141, 0.5486], ["C", "2i", 0.402, 0.2482, 0.0398], ["C", "2i", 0.4079, 0.0359, 0.2251], ["O", "2i", 0.0338, 0.3292, 0.4481], ["Cl", "2i", 0.2816, 0.6175, 0.7587]], "relaxed_in": "r²SCAN+rVV10", "before_relaxation": {"source": "a measured one from the Crystallography Open Database", "space_group": "P-1", "cell": {"a": 7.437, "b": 8.818, "c": 11.819, "alpha": 78.24, "beta": 80.97, "gamma": 81.65}, "sites": [["N", "2i", 0.1732, 0.2634, 0.2126], ["H", "2i", 0.0557, 0.9968, 0.5874], ["H", "2i", 0.087, 0.1425, 0.0476], ["H", "2i", 0.0916, 0.0159, 0.1617], ["H", "2i", 0.1308, 0.6163, 0.056], ["H", "2i", 0.1497, 0.2777, 0.8263], ["H", "2i", 0.2239, 0.9858, 0.6549], ["H", "2i", 0.2383, 0.9985, 0.053], ["H", "2i", 0.2545, 0.9949, 0.5195], ["H", "2i", 0.256, 0.6132, 0.3767], ["H", "2i", 0.3167, 0.33, 0.9929], ["H", "2i", 0.3462, 0.9903, 0.2805], ["H", "2i", 0.3723, 0.4202, 0.5411], ["H", "2i", 0.3827, 0.5496, 0.1805], ["H", "2i", 0.434, 0.2644, 0.6235], ["H", "2i", 0.4624, 0.2738, 0.4881], ["H", "2i", 0.4719, 0.3216, 0.0705], ["H", "2i", 0.4787, 0.1945, 0.994], ["H", "2i", 0.49, 0.111, 0.2489], ["H", "2i", 0.4968, 0.9842, 0.1721], ["Nb", "2i", 0.0447, 0.4076, 0.284], ["Si", "2i", 0.153, 0.2447, 0.5616], ["C", "2i", 0.003, 0.6889, 0.3134], ["C", "2i", 0.0366, 0.3116, 0.8001], ["C", "2i", 0.1219, 0.6286, 0.133], ["C", "2i", 0.1652, 0.0714, 0.0968], ["C", "2i", 0.1743, 0.0297, 0.5835], ["C", "2i", 0.1908, 0.6273, 0.3136], ["C", "2i", 0.2631, 0.5909, 0.2028], ["C", "2i", 0.2902, 0.1621, 0.1411], ["C", "2i", 0.3833, 0.3085, 0.5524], ["C", "2i", 0.3995, 0.2612, 0.0403], ["C", "2i", 0.4175, 0.0518, 0.2177], ["O", "2i", 0.0555, 0.3268, 0.4457], ["Cl", "2i", 0.255, 0.6142, 0.7545]]}}, "values": {"formation_energy_eV_per_atom": -0.322, "energy_above_hull_meV_per_atom": 133, "cohesive_energy_eV_per_atom": 4.6, "band_gap_eV": 3.24, "gap_is_direct": true, "least_direct_gap_eV": 3.24, "density_g_per_cm3": 1.61, "volume_Å3_per_atom": 9.94, "magnetic_order": "none", "covalent_groups_of_non_metals_per_formula_unit": {"C4H9N": 1, "C7H10OSi": 1}, "dimensions_of_bonding": 0, "is_polar": false, "nearest_neighbours_Å": {"H–C": 1.08, "C–C": 1.42, "N–C": 1.44, "Si–O": 1.64, "N–Nb": 1.76, "Nb–Cl": 2.39}, "neighbours": {"N": "1 C at 1.44 Å and 1 Nb at 1.76 Å (C–N–Nb 170°)", "H1, H2, H3, H4, H5, H6, H7, H8, H9, H10, H11, H12, H13, H14, H15, H16, H17, H18 and H19": "1 C at 1.08 to 1.09 Å", "Nb": "1 N at 1.76 Å, 1 O at 1.92 Å (N–Nb–O 105°), 1 Cl at 2.39 Å and 5 C at 2.43 to 2.53 Å [1 more C at 3.19 Å]", "Si": "1 O at 1.64 Å and 3 C at 1.86 Å [SiOC₃ tetrahedron, angles 106 to 112°]", "C1": "2 C at 1.42 and 1.43 Å (106° apart), 1 Si at 1.86 Å and 1 Nb at 2.53 Å", "C2, C3, C6 and C7": "1 H at 1.08 Å, 2 C at 1.42 to 1.43 Å (C–C–C 107 to 110°) and 1 Nb at 2.43 to 2.50 Å", "C4, C10 and C11": "3 H at 1.09 Å and 1 C at 1.53 Å", "C5 and C9": "3 H at 1.09 Å and 1 Si at 1.86 Å", "C8": "1 N at 1.44 Å and 3 C at 1.53 Å", "O": "1 Si at 1.64 Å and 1 Nb at 1.92 Å (Si–O–Nb 153°)", "Cl": "1 Nb at 2.39 Å"}, "shortest_distances_of_other_pairs_Å": {"Nb–Si": 3.46}, "lowest_mixture_of_other_formulas": [{"formula": "CH4", "space_group": "I-43m", "share_of_atoms": 0.679, "formation_energy_eV_per_atom": -0.258, "structure_is_from": "the Materials Project"}, {"formula": "C", "share_of_atoms": 0.172}, {"formula": "Si2ON2", "space_group": "Cmc2_1", "share_of_atoms": 0.048, "formation_energy_eV_per_atom": -1.873, "structure_is_from": "the Materials Project"}, {"formula": "Nb2CCl2", "space_group": "P-3m1", "share_of_atoms": 0.033, "formation_energy_eV_per_atom": -1.252, "structure_is_from": "OQMD"}, {"formula": "SiO2", "space_group": "P3_221", "share_of_atoms": 0.029, "formation_energy_eV_per_atom": -3.055, "structure_is_from": "the Materials Project"}, {"formula": "Nb3Cl8", "space_group": "P-3m1", "share_of_atoms": 0.021, "formation_energy_eV_per_atom": -1.655, "structure_is_from": "the Materials Project"}, {"formula": "NbN", "space_group": "P-6m2", "share_of_atoms": 0.019, "formation_energy_eV_per_atom": -1.411, "structure_is_from": "the Materials Project"}], "energy_above_that_mixture_meV_per_atom": 133}, "measured": ["Measured at an unlisted temperature: a = 7.437 Å, b = 8.818 Å, c = 11.819 Å, α = 78.24°, β = 80.97° and γ = 81.65° (Alcalde et al., Organometallics, 2001; COD 4077368). The relaxed volume is 6.5% smaller. In the measured cell, the relaxed fractional coordinates put every atom but H within 0.29 Å of its measured place, and every H within 0.47 Å. A measured place of H is often rough, above all where it was found with X-rays, which hardly see H and put it too near the atom that it is bonded to."], "notes_on_the_results": {"notes": ["DFT reaches this structure both by itself and after a learned potential has taken the relaxation's first steps. No distortion of lower symmetry was looked for, except any that an order of spins or orbitals brings, so the crystal may be unstable against one.", "Its volume ends 7% smaller than in the measured structure from which it began. The calculation leaves out thermal and zero-point expansion.", "The strongest bonds, judged by their lengths, form separate Nb₂Si₂C₂₂O₂N₂H₃₈Cl₂ groups, and the shortest contact between those is H–H at 2.24 Å. Between atoms other than H it is C–C at 3.46 Å.", "The formation energy is relative to N₂ molecules, H₂ molecules, bcc Nb, diamond Si, graphite, O₂ molecules and Cl₂ molecules.", "No moments survive from a start with parallel spins.", "The band gap is direct, at a point near k = (0.08, 0.52, 0.14). The conduction bands are as low at the zone-boundary point k = (0, 0.5, 0.5), to within 0.01 eV. Here k is in the reciprocal axes of the conventional cell."]}, "run_times": {"relaxation_and_ground_state": ["The learned potential PET-MAD, first guess at the structure, which DFT may not use (70 atoms): 78 s on 4 vCPUs (AMD EPYC).", "r²SCAN+rVV10 single point, 2 runs (70 atoms, 18 k-points, spin-polarised): 15 to 18 s each on 16 vCPUs (AMD EPYC).", "r²SCAN+rVV10 relaxation, 4 runs (70 atoms): from 20 s (12 k-points, 5 steps) to 42 s (18 k-points, 12 steps) on 16 vCPUs (AMD EPYC), summing to 1.9 min.", "r²SCAN+rVV10 single point with band energies, 3 runs (70 atoms, 18 k-points): from 20 s (bands at 45 k-points) to 52 s (bands at 53 k-points) on 16 vCPUs, summing to 1.7 min.", "Together these used 72 vCPU-minutes."]}}